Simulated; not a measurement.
{"material": "amorphous Sn₀.₈B₀.₂O₁.₃₈N₀.₃₅ on 4H-SiC", "family": "amorphous insulators on GaN and silicon carbide", "design": {"channel": "4H-SiC", "host": "Sn", "guest": "B", "share": 0.2, "nitrogen": 0.2}, "what": "one periodic stack of amorphous Sn₀.₈B₀.₂O₁.₃₈N₀.₃₅ and 4H-SiC(0001), with two interfaces", "formula": "Sn32B8C120H24N16O64Si120", "method": "Quenched from the melt with the learned potential PET-MAD, and partly relaxed in r²SCAN with the channel's inner planes held. The barriers use this stack's line-up, HSE06 edges for the channel, and dielectric-dependent PBE0 edges for the vibrating glass. The channel is two mirrored halves, whose backs are capped with hydrogen and face each other across a gap.", "check_against_measurements": {"summary": "Barriers for holes were compared with 18 photoemission values from three groups, mostly of simple oxides on GaN. A change of insulator within one group's values was 0.63 eV off, against 1.03 eV for predicting no change, but among the metal oxides alone it was hardly better than predicting no change. Barriers for electrons failed the same check (1.6 eV off, no better than no change), and oxynitrides, the interface's own dipole and the other properties are unchecked.", "properties": {"barrier for holes": {"bar": "missed, with an error in a change of 0.63 eV, where 0.5 was allowed and predicting no change gives 1.03", "least_change_taken_as_resolved": "0.65 eV"}}, "failed": {"barrier for electrons": "an error in a change of 1.63 eV, against a bar of 0.50 and 1.60 for predicting no change"}}, "caveats": ["By our own rule, a cell is partly crystallised if its cations' strongest Bragg peak is over half a perfect crystal's. Glassy ones have 0.15 to 0.4 of it, and some lie between.", "The hybrid's gaps of these glasses can miss those of real films by about 2 eV either way. Silica's is 9.9 eV against a measured 8.9 (Afanas'ev and Stesmans, 2000), and MgO's barriers on GaN are 2.3 eV for holes and 0.1 for electrons, against a measured 1.2 and 2.8 (Supardan and colleagues, 2019)."], "caution": "Some of these results are doubtful; see the notes after them.", "quench_ps": 13.8, "partly_crystallised": false, "strongest_bragg_peak_of_the_cations": 0.173, "barriers_ev": {"electrons": -1.36, "holes": 0.666}, "r2scan_gap_at_one_k_point_ev": 0.815, "largest_force_left_ev_angstrom": 0.152, "structure_from_learned_potential": {"lattice_angstrom": [[9.228, 5.328, 0.0], [-9.228, 5.328, 0.0], [0.0, 0.0, 45.72]], "sites_fractional": [["Si", 0.9985, 0.4992, 0.6003], ["Si", 0.1623, 0.8319, 0.6006], ["Si", 0.9972, 0.9997, 0.6004], ["Si", 0.1669, 0.3341, 0.6015], ["Si", 0.3372, 0.6766, 0.6016], ["Si", 0.3264, 0.1623, 0.5981], ["Si", 0.4982, 0.5023, 0.6], ["Si", 0.66, 0.8323, 0.5995], ["Si", 0.4996, 0.9986, 0.5969], ["Si", 0.6623, 0.3272, 0.6003], ["Si", 0.8289, 0.6678, 0.6007], ["Si", 0.8325, 0.1679, 0.5991], ["C", 0.1655, 0.6662, 0.5869], ["C", 0.3303, 0.9973, 0.5853], ["C", 0.1629, 0.166, 0.5852], ["C", 0.3339, 0.5049, 0.5871], ["C", 0.4983, 0.8337, 0.5836], ["C", 0.4977, 0.3334, 0.5863], ["C", 0.6644, 0.6669, 0.5859], ["C", 0.8303, 0.9997, 0.5862], ["C", 0.6661, 0.1672, 0.5849], ["C", 0.8297, 0.4988, 0.587], ["C", 0.9963, 0.8319, 0.5859], ["C", 0.9995, 0.3341, 0.5859], ["Si", 0.1667, 0.6665, 0.5452], ["Si", 0.3321, 0.9988, 0.5443], ["Si", 0.1655, 0.1665, 0.5446], ["Si", 0.3334, 0.5013, 0.5454], ["Si", 0.4995, 0.8327, 0.5437], ["Si", 0.4998, 0.3338, 0.5448], ["Si", 0.6663, 0.6667, 0.5447], ["Si", 0.8329, 1.0, 0.5449], ["Si", 0.667, 0.1671, 0.5441], ["Si", 0.8327, 0.4999, 0.5451], ["Si", 0.9993, 0.833, 0.5449], ["Si", 0.0003, 0.3336, 0.5448], ["C", 0.1667, 0.5, 0.5307], ["C", 0.3333, 0.8333, 0.5307], ["C", 0.1667, 1.0, 0.5307], ["C", 0.3333, 0.3333, 0.5307], ["C", 0.5, 0.6667, 0.5307], ["C", 0.5, 0.1667, 0.5307], ["C", 0.6667, 0.5, 0.5307], ["C", 0.8333, 0.8333, 0.5307], ["C", 0.6667, 1.0, 0.5307], ["C", 0.8333, 0.3333, 0.5307], ["C", 0.0, 0.6667, 0.5307], ["C", 0.0, 0.1667, 0.5307], ["Si", 0.1667, 0.5, 0.4892], ["Si", 0.3333, 0.8333, 0.4892], ["Si", 0.1667, 1.0, 0.4892], ["Si", 0.3333, 0.3333, 0.4892], ["Si", 0.5, 0.6667, 0.4892], ["Si", 0.5, 0.1667, 0.4892], ["Si", 0.6667, 0.5, 0.4892], ["Si", 0.8333, 0.8333, 0.4892], ["Si", 0.6667, 1.0, 0.4892], ["Si", 0.8333, 0.3333, 0.4892], ["Si", 0.0, 0.6667, 0.4892], ["Si", 0.0, 0.1667, 0.4892], ["C", 0.1667, 0.6667, 0.4755], ["C", 0.3333, 0.0, 0.4755], ["C", 0.1667, 0.1667, 0.4755], ["C", 0.3333, 0.5, 0.4755], ["C", 0.5, 0.8333, 0.4755], ["C", 0.5, 0.3333, 0.4755], ["C", 0.6667, 0.6667, 0.4755], ["C", 0.8333, 0.0, 0.4755], ["C", 0.6667, 0.1667, 0.4755], ["C", 0.8333, 0.5, 0.4755], ["C", 0.0, 0.8333, 0.4755], ["C", 0.0, 0.3333, 0.4755], ["Si", 0.1667, 0.6667, 0.4342], ["Si", 0.3333, 0.0, 0.4342], ["Si", 0.1667, 0.1667, 0.4342], ["Si", 0.3333, 0.5, 0.4342], ["Si", 0.5, 0.8333, 0.4342], ["Si", 0.5, 0.3333, 0.4342], ["Si", 0.6667, 0.6667, 0.4342], ["Si", 0.8333, 0.0, 0.4342], ["Si", 0.6667, 0.1667, 0.4342], ["Si", 0.8333, 0.5, 0.4342], ["Si", 0.0, 0.8333, 0.4342], ["Si", 0.0, 0.3333, 0.4342], ["C", 1.0, 0.5, 0.4205], ["C", 0.1667, 0.8333, 0.4205], ["C", 0.0, 0.0, 0.4205], ["C", 0.1667, 0.3333, 0.4205], ["C", 0.3333, 0.6667, 0.4205], ["C", 0.3333, 0.1667, 0.4205], ["C", 0.5, 0.5, 0.4205], ["C", 0.6667, 0.8333, 0.4205], ["C", 0.5, 1.0, 0.4205], ["C", 0.6667, 0.3333, 0.4205], ["C", 0.8333, 0.6667, 0.4205], ["C", 0.8333, 0.1667, 0.4205], ["Si", 1.0, 0.5, 0.3791], ["Si", 0.1667, 0.8333, 0.3791], ["Si", 0.0, 0.0, 0.3791], ["Si", 0.1667, 0.3333, 0.3791], ["Si", 0.3333, 0.6667, 0.3791], ["Si", 0.3333, 0.1667, 0.3791], ["Si", 0.5, 0.5, 0.3791], ["Si", 0.6667, 0.8333, 0.3791], ["Si", 0.5, 1.0, 0.3791], ["Si", 0.6667, 0.3333, 0.3791], ["Si", 0.8333, 0.6667, 0.3791], ["Si", 0.8333, 0.1667, 0.3791], ["C", 0.1667, 0.6667, 0.3653], ["C", 0.3333, 0.0, 0.3653], ["C", 0.1667, 0.1667, 0.3653], ["C", 0.3333, 0.5, 0.3653], ["C", 0.5, 0.8333, 0.3653], ["C", 0.5, 0.3333, 0.3653], ["C", 0.6667, 0.6667, 0.3653], ["C", 0.8333, 0.0, 0.3653], ["C", 0.6667, 0.1667, 0.3653], ["C", 0.8333, 0.5, 0.3653], ["C", 0.0, 0.8333, 0.3653], ["C", 0.0, 0.3333, 0.3653], ["H", 0.1667, 0.6667, 0.3419], ["H", 0.3333, 0.0, 0.3419], ["H", 0.1667, 0.1667, 0.3419], ["H", 0.3333, 0.5, 0.3419], ["H", 0.5, 0.8333, 0.3419], ["H", 0.5, 0.3333, 0.3419], ["H", 0.6667, 0.6667, 0.3419], ["H", 0.8333, 0.0, 0.3419], ["H", 0.6667, 0.1667, 0.3419], ["H", 0.8333, 0.5, 0.3419], ["H", 0.0, 0.8333, 0.3419], ["H", 0.0, 0.3333, 0.3419], ["Si", 0.002, 0.501, 0.999], ["Si", 0.1661, 0.8365, 0.9993], ["Si", 0.0006, 0.9999, 0.0021], ["Si", 0.1685, 0.338, 0.9978], ["Si", 0.3367, 0.6697, 0.9988], ["Si", 0.3333, 0.1687, 0.9989], ["Si", 0.5024, 0.5041, 0.9987], ["Si", 0.6689, 0.8362, 0.0004], ["Si", 0.5077, 0.0074, 0.9985], ["Si", 0.6689, 0.3375, 1.0], ["Si", 0.8353, 0.6707, 0.0013], ["Si", 0.833, 0.1659, 0.9993], ["C", 0.1686, 0.6686, 0.0123], ["C", 0.3366, 0.0024, 0.0124], ["C", 0.1683, 0.1706, 0.0132], ["C", 0.3348, 0.503, 0.0129], ["C", 0.5007, 0.8368, 0.0131], ["C", 0.5005, 0.3357, 0.0128], ["C", 0.6676, 0.6686, 0.0142], ["C", 0.8345, 0.0018, 0.0145], ["C", 0.6702, 0.171, 0.0138], ["C", 0.8365, 0.5027, 0.0136], ["C", 0.002, 0.8349, 0.015], ["C", 0.0003, 0.3345, 0.0129], ["Si", 0.1672, 0.6668, 0.0544], ["Si", 0.3343, 0.0005, 0.0543], ["Si", 0.1674, 0.1681, 0.0547], ["Si", 0.3334, 0.5003, 0.0544], ["Si", 0.4996, 0.8338, 0.0546], ["Si", 0.4998, 0.3337, 0.0545], ["Si", 0.6665, 0.6668, 0.0551], ["Si", 0.8333, 0.0004, 0.0553], ["Si", 0.6673, 0.1674, 0.0549], ["Si", 0.834, 0.5, 0.055], ["Si", 0.0004, 0.8336, 0.0556], ["Si", 1.0, 0.3335, 0.0544], ["C", 0.1667, 0.5, 0.0687], ["C", 0.3333, 0.8333, 0.0687], ["C", 0.1667, 1.0, 0.0687], ["C", 0.3333, 0.3333, 0.0687], ["C", 0.5, 0.6667, 0.0687], ["C", 0.5, 0.1667, 0.0687], ["C", 0.6667, 0.5, 0.0687], ["C", 0.8333, 0.8333, 0.0687], ["C", 0.6667, 1.0, 0.0687], ["C", 0.8333, 0.3333, 0.0687], ["C", 0.0, 0.6667, 0.0687], ["C", 0.0, 0.1667, 0.0687], ["Si", 0.1667, 0.5, 0.1101], ["Si", 0.3333, 0.8333, 0.1101], ["Si", 0.1667, 1.0, 0.1101], ["Si", 0.3333, 0.3333, 0.1101], ["Si", 0.5, 0.6667, 0.1101], ["Si", 0.5, 0.1667, 0.1101], ["Si", 0.6667, 0.5, 0.1101], ["Si", 0.8333, 0.8333, 0.1101], ["Si", 0.6667, 1.0, 0.1101], ["Si", 0.8333, 0.3333, 0.1101], ["Si", 0.0, 0.6667, 0.1101], ["Si", 0.0, 0.1667, 0.1101], ["C", 0.1667, 0.6667, 0.1239], ["C", 0.3333, 0.0, 0.1239], ["C", 0.1667, 0.1667, 0.1239], ["C", 0.3333, 0.5, 0.1239], ["C", 0.5, 0.8333, 0.1239], ["C", 0.5, 0.3333, 0.1239], ["C", 0.6667, 0.6667, 0.1239], ["C", 0.8333, 0.0, 0.1239], ["C", 0.6667, 0.1667, 0.1239], ["C", 0.8333, 0.5, 0.1239], ["C", 0.0, 0.8333, 0.1239], ["C", 0.0, 0.3333, 0.1239], ["Si", 0.1667, 0.6667, 0.1652], ["Si", 0.3333, 0.0, 0.1652], ["Si", 0.1667, 0.1667, 0.1652], ["Si", 0.3333, 0.5, 0.1652], ["Si", 0.5, 0.8333, 0.1652], ["Si", 0.5, 0.3333, 0.1652], ["Si", 0.6667, 0.6667, 0.1652], ["Si", 0.8333, 0.0, 0.1652], ["Si", 0.6667, 0.1667, 0.1652], ["Si", 0.8333, 0.5, 0.1652], ["Si", 0.0, 0.8333, 0.1652], ["Si", 0.0, 0.3333, 0.1652], ["C", 1.0, 0.5, 0.1789], ["C", 0.1667, 0.8333, 0.1789], ["C", 0.0, 0.0, 0.1789], ["C", 0.1667, 0.3333, 0.1789], ["C", 0.3333, 0.6667, 0.1789], ["C", 0.3333, 0.1667, 0.1789], ["C", 0.5, 0.5, 0.1789], ["C", 0.6667, 0.8333, 0.1789], ["C", 0.5, 1.0, 0.1789], ["C", 0.6667, 0.3333, 0.1789], ["C", 0.8333, 0.6667, 0.1789], ["C", 0.8333, 0.1667, 0.1789], ["Si", 1.0, 0.5, 0.2203], ["Si", 0.1667, 0.8333, 0.2203], ["Si", 0.0, 0.0, 0.2203], ["Si", 0.1667, 0.3333, 0.2203], ["Si", 0.3333, 0.6667, 0.2203], ["Si", 0.3333, 0.1667, 0.2203], ["Si", 0.5, 0.5, 0.2203], ["Si", 0.6667, 0.8333, 0.2203], ["Si", 0.5, 1.0, 0.2203], ["Si", 0.6667, 0.3333, 0.2203], ["Si", 0.8333, 0.6667, 0.2203], ["Si", 0.8333, 0.1667, 0.2203], ["C", 0.1667, 0.6667, 0.2341], ["C", 0.3333, 0.0, 0.2341], ["C", 0.1667, 0.1667, 0.2341], ["C", 0.3333, 0.5, 0.2341], ["C", 0.5, 0.8333, 0.2341], ["C", 0.5, 0.3333, 0.2341], ["C", 0.6667, 0.6667, 0.2341], ["C", 0.8333, 0.0, 0.2341], ["C", 0.6667, 0.1667, 0.2341], ["C", 0.8333, 0.5, 0.2341], ["C", 0.0, 0.8333, 0.2341], ["C", 0.0, 0.3333, 0.2341], ["H", 0.1667, 0.6667, 0.2575], ["H", 0.3333, 0.0, 0.2575], ["H", 0.1667, 0.1667, 0.2575], ["H", 0.3333, 0.5, 0.2575], ["H", 0.5, 0.8333, 0.2575], ["H", 0.5, 0.3333, 0.2575], ["H", 0.6667, 0.6667, 0.2575], ["H", 0.8333, 0.0, 0.2575], ["H", 0.6667, 0.1667, 0.2575], ["H", 0.8333, 0.5, 0.2575], ["H", 0.0, 0.8333, 0.2575], ["H", 0.0, 0.3333, 0.2575], ["O", 0.1179, 0.3986, 0.8584], ["Sn", 0.0081, 0.843, 0.661], ["N", 0.6531, 0.3091, 0.639], ["B", 0.2518, 0.7063, 0.8174], ["N", 0.2487, 0.1184, 0.7927], ["O", 0.6891, 0.1322, 0.9171], ["O", 0.6224, 0.4484, 0.6867], ["O", 0.749, 0.6996, 0.7468], ["O", 0.8908, 0.281, 0.7603], ["O", 0.1386, 0.6276, 0.9022], ["N", 0.1803, 0.339, 0.6376], ["O", 0.2902, 0.6935, 0.8453], ["O", 0.4936, 0.6205, 0.7049], ["O", 0.3249, 0.1643, 0.963], ["Sn", 0.6944, 0.3224, 0.8023], ["O", 0.9234, 0.1667, 0.8723], ["O", 0.4191, 0.0044, 0.8596], ["Sn", 0.4732, 0.9282, 0.7167], ["N", 0.6252, 0.8256, 0.6359], ["B", 0.6751, 0.2398, 0.9007], ["O", 0.2566, 0.9444, 0.912], ["O", 0.6619, 0.1102, 0.8009], ["O", 0.2712, 0.3954, 0.8167], ["O", 0.0241, 0.0279, 0.9119], ["O", 0.7844, 0.4527, 0.7338], ["Sn", 0.032, 0.9951, 0.7847], ["Sn", 0.2864, 0.0148, 0.8262], ["O", 0.9086, 0.8399, 0.8149], ["N", 0.5536, 0.61, 0.8466], ["Sn", 0.2827, 0.4383, 0.7191], ["O", 0.8362, 0.1817, 0.6351], ["O", 0.6664, 0.8388, 0.9653], ["B", 0.4992, 0.8506, 0.6459], ["O", 0.5088, 0.5155, 0.9632], ["O", 0.0498, 0.6057, 0.7439], ["O", 0.5059, 0.5, 0.6371], ["Sn", 0.4225, 0.0978, 0.9361], ["O", 0.5371, 0.2324, 0.9049], ["O", 0.3317, 0.9516, 0.7394], ["Sn", 0.5685, 0.3197, 0.7257], ["O", 0.6733, 0.2011, 0.867], ["O", 0.2008, 0.3738, 0.7616], ["O", 0.5155, 0.9893, 0.6323], ["O", 0.174, 0.5961, 0.7979], ["O", 0.5456, 0.2911, 0.771], ["O", 0.154, 0.8299, 0.6358], ["Sn", 0.8038, 0.1276, 0.8375], ["Sn", 0.946, 0.4036, 0.7248], ["B", 0.0347, 0.2978, 0.8788], ["O", 0.8167, 0.8228, 0.689], ["N", 0.8186, 0.6698, 0.6392], ["B", 0.9666, 0.8337, 0.843], ["O", 0.5108, 0.2093, 0.8318], ["O", 0.8803, 0.1483, 0.689], ["O", 0.6745, 0.8365, 0.786], ["O", 0.9864, 0.4911, 0.6365], ["O", 0.3428, 0.6668, 0.9619], ["O", 0.3786, 0.7256, 0.7437], ["Sn", 0.3066, 0.8158, 0.8863], ["O", 0.9349, 0.6811, 0.9141], ["Sn", 0.6736, 0.7788, 0.8745], ["N", 0.5395, 0.0351, 0.9609], ["Sn", 0.0733, 0.3611, 0.7985], ["Sn", 0.8183, 0.4986, 0.6613], ["N", 0.1605, 0.3399, 0.9605], ["Sn", 0.6852, 0.1283, 0.668], ["O", 0.756, 0.5289, 0.808], ["O", 0.1585, 0.8408, 0.9639], ["N", 0.113, 0.8701, 0.849], ["O", 0.9359, 0.0267, 0.7491], ["O", 0.6745, 0.3483, 0.964], ["N", 0.3696, 0.5841, 0.9018], ["Sn", 0.3377, 0.5217, 0.8547], ["Sn", 0.5337, 0.683, 0.9386], ["N", 0.8194, 0.1487, 0.9617], ["Sn", 0.997, 0.1574, 0.9398], ["B", 0.6843, 0.1053, 0.9468], ["Sn", 0.3644, 0.3398, 0.7814], ["O", 0.9906, 0.99, 0.6355], ["N", 0.9472, 0.1291, 0.8034], ["Sn", 0.1835, 0.509, 0.9328], ["O", 0.8462, 0.3499, 0.6832], ["N", 0.1252, 0.4618, 0.6998], ["Sn", 0.9467, 0.0237, 0.7057], ["O", 0.6549, 0.9451, 0.7364], ["O", 0.2994, 0.843, 0.8042], ["Sn", 0.9087, 0.6793, 0.7333], ["O", 0.508, 0.5588, 0.7802], ["O", 0.8873, 0.3459, 0.8203], ["N", 0.1098, 0.9839, 0.6948], ["O", 0.4144, 0.3694, 0.7366], ["Sn", 0.7777, 0.0579, 0.7717], ["O", 0.7981, 0.3919, 0.9048], ["O", 0.3619, 0.724, 0.6364], ["Sn", 0.5736, 0.7209, 0.748], ["Sn", 0.2209, 0.7711, 0.7624], ["Sn", 0.0428, 0.8765, 0.9335], ["Sn", 0.0322, 0.338, 0.6625], ["Sn", 0.8309, 0.5108, 0.9414], ["O", 0.676, 0.9267, 0.8489], ["Sn", 0.6784, 0.6671, 0.8091], ["O", 0.953, 0.6626, 0.6903], ["O", 0.8446, 0.6757, 0.9656], ["O", 0.8575, 0.7668, 0.863], ["Sn", 0.6337, 0.6945, 0.6669], ["O", 0.058, 0.3241, 0.9085], ["O", 0.3714, 0.1873, 0.6917], ["B", 0.2241, 0.1317, 0.696], ["O", 0.1738, 0.2261, 0.7032], ["O", 0.5973, 0.157, 0.709], ["N", 0.4547, 0.748, 0.8994], ["O", 0.6976, 0.7201, 0.9134], ["B", 0.5373, 0.1426, 0.8552], ["O", 0.322, 0.1536, 0.6334], ["O", 0.0527, 0.831, 0.7628], ["N", 0.544, 0.9039, 0.6777], ["Sn", 0.4716, 0.3104, 0.6564], ["O", 0.9965, 0.9918, 0.9664], ["O", 0.0027, 0.5063, 0.9618], ["Sn", 0.9429, 0.5813, 0.8738]]}, "structure_after_r2scan": {"lattice_angstrom": [[9.228, 5.328, 0.0], [-9.228, 5.328, 0.0], [0.0, 0.0, 45.72]], "sites_fractional": [["Si", 0.9989, 0.4996, 0.5997], ["Si", 0.1624, 0.831, 0.6006], ["Si", 0.997, 0.9981, 0.6004], ["Si", 0.1687, 0.3337, 0.6017], ["Si", 0.3369, 0.6755, 0.6011], ["Si", 0.3261, 0.1606, 0.5982], ["Si", 0.4985, 0.5021, 0.5994], ["Si", 0.6608, 0.8315, 0.599], ["Si", 0.4992, 0.9975, 0.5961], ["Si", 0.6612, 0.3254, 0.5998], ["Si", 0.8291, 0.667, 0.6006], ["Si", 0.834, 0.166, 0.5994], ["C", 0.1655, 0.6658, 0.5869], ["C", 0.3301, 0.9963, 0.5854], ["C", 0.163, 0.1653, 0.5857], ["C", 0.3338, 0.5039, 0.5871], ["C", 0.4984, 0.8328, 0.5834], ["C", 0.4971, 0.3321, 0.5864], ["C", 0.6652, 0.6661, 0.5859], ["C", 0.8311, 0.9989, 0.5863], ["C", 0.6672, 0.1661, 0.5851], ["C", 0.8295, 0.4979, 0.5874], ["C", 0.9966, 0.8311, 0.5861], ["C", 0.0004, 0.3336, 0.5865], ["Si", 0.1669, 0.6665, 0.545], ["Si", 0.3318, 0.9985, 0.5442], ["Si", 0.1655, 0.1663, 0.5447], ["Si", 0.3334, 0.5011, 0.5451], ["Si", 0.4995, 0.8326, 0.5434], ["Si", 0.4995, 0.3334, 0.5445], ["Si", 0.6666, 0.6668, 0.5445], ["Si", 0.8331, 0.9999, 0.5447], ["Si", 0.6674, 0.1669, 0.544], ["Si", 0.8326, 0.4998, 0.5449], ["Si", 0.9992, 0.8327, 0.5448], ["Si", 0.0006, 0.3333, 0.5448], ["C", 0.1667, 0.5, 0.5307], ["C", 0.3333, 0.8333, 0.5307], ["C", 0.1667, 1.0, 0.5307], ["C", 0.3333, 0.3333, 0.5307], ["C", 0.5, 0.6667, 0.5307], ["C", 0.5, 0.1667, 0.5307], ["C", 0.6667, 0.5, 0.5307], ["C", 0.8333, 0.8333, 0.5307], ["C", 0.6667, 1.0, 0.5307], ["C", 0.8333, 0.3333, 0.5307], ["C", 0.0, 0.6667, 0.5307], ["C", 0.0, 0.1667, 0.5307], ["Si", 0.1667, 0.5, 0.4892], ["Si", 0.3333, 0.8333, 0.4892], ["Si", 0.1667, 1.0, 0.4892], ["Si", 0.3333, 0.3333, 0.4892], ["Si", 0.5, 0.6667, 0.4892], ["Si", 0.5, 0.1667, 0.4892], ["Si", 0.6667, 0.5, 0.4892], ["Si", 0.8333, 0.8333, 0.4892], ["Si", 0.6667, 1.0, 0.4892], ["Si", 0.8333, 0.3333, 0.4892], ["Si", 0.0, 0.6667, 0.4892], ["Si", 0.0, 0.1667, 0.4892], ["C", 0.1667, 0.6667, 0.4755], ["C", 0.3333, 0.0, 0.4755], ["C", 0.1667, 0.1667, 0.4755], ["C", 0.3333, 0.5, 0.4755], ["C", 0.5, 0.8333, 0.4755], ["C", 0.5, 0.3333, 0.4755], ["C", 0.6667, 0.6667, 0.4755], ["C", 0.8333, 0.0, 0.4755], ["C", 0.6667, 0.1667, 0.4755], ["C", 0.8333, 0.5, 0.4755], ["C", 0.0, 0.8333, 0.4755], ["C", 0.0, 0.3333, 0.4755], ["Si", 0.1667, 0.6667, 0.4342], ["Si", 0.3333, 0.0, 0.4342], ["Si", 0.1667, 0.1667, 0.4342], ["Si", 0.3333, 0.5, 0.4342], ["Si", 0.5, 0.8333, 0.4342], ["Si", 0.5, 0.3333, 0.4342], ["Si", 0.6667, 0.6667, 0.4342], ["Si", 0.8333, 0.0, 0.4342], ["Si", 0.6667, 0.1667, 0.4342], ["Si", 0.8333, 0.5, 0.4342], ["Si", 0.0, 0.8333, 0.4342], ["Si", 0.0, 0.3333, 0.4342], ["C", 1.0, 0.5, 0.4205], ["C", 0.1667, 0.8333, 0.4205], ["C", 0.0, 0.0, 0.4205], ["C", 0.1667, 0.3333, 0.4205], ["C", 0.3333, 0.6667, 0.4205], ["C", 0.3333, 0.1667, 0.4205], ["C", 0.5, 0.5, 0.4205], ["C", 0.6667, 0.8333, 0.4205], ["C", 0.5, 1.0, 0.4205], ["C", 0.6667, 0.3333, 0.4205], ["C", 0.8333, 0.6667, 0.4205], ["C", 0.8333, 0.1667, 0.4205], ["Si", 1.0, 0.5, 0.3791], ["Si", 0.1667, 0.8333, 0.3791], ["Si", 0.0, 0.0, 0.3791], ["Si", 0.1667, 0.3333, 0.3791], ["Si", 0.3333, 0.6667, 0.3791], ["Si", 0.3333, 0.1667, 0.3791], ["Si", 0.5, 0.5, 0.3791], ["Si", 0.6667, 0.8333, 0.3791], ["Si", 0.5, 1.0, 0.3791], ["Si", 0.6667, 0.3333, 0.3791], ["Si", 0.8333, 0.6667, 0.3791], ["Si", 0.8333, 0.1667, 0.3791], ["C", 0.1667, 0.6667, 0.3653], ["C", 0.3333, 0.0, 0.3653], ["C", 0.1667, 0.1667, 0.3653], ["C", 0.3333, 0.5, 0.3653], ["C", 0.5, 0.8333, 0.3653], ["C", 0.5, 0.3333, 0.3653], ["C", 0.6667, 0.6667, 0.3653], ["C", 0.8333, 0.0, 0.3653], ["C", 0.6667, 0.1667, 0.3653], ["C", 0.8333, 0.5, 0.3653], ["C", 0.0, 0.8333, 0.3653], ["C", 0.0, 0.3333, 0.3653], ["H", 0.1667, 0.6667, 0.3419], ["H", 0.3333, 0.0, 0.3419], ["H", 0.1667, 0.1667, 0.3419], ["H", 0.3333, 0.5, 0.3419], ["H", 0.5, 0.8333, 0.3419], ["H", 0.5, 0.3333, 0.3419], ["H", 0.6667, 0.6667, 0.3419], ["H", 0.8333, 0.0, 0.3419], ["H", 0.6667, 0.1667, 0.3419], ["H", 0.8333, 0.5, 0.3419], ["H", 0.0, 0.8333, 0.3419], ["H", 0.0, 0.3333, 0.3419], ["Si", 0.003, 0.4988, 0.9993], ["Si", 0.1638, 0.8353, 0.9981], ["Si", 0.9985, 0.9977, 0.0031], ["Si", 0.168, 0.3339, 0.9984], ["Si", 0.3375, 0.6671, 0.9985], ["Si", 0.3337, 0.1657, 0.9984], ["Si", 0.5025, 0.5009, 0.9994], ["Si", 0.6699, 0.8351, 0.0015], ["Si", 0.5075, 0.0041, 0.9988], ["Si", 0.6679, 0.3343, 0.0004], ["Si", 0.8344, 0.6669, 0.0016], ["Si", 0.833, 0.1645, 0.9996], ["C", 0.1694, 0.6683, 0.0115], ["C", 0.3354, 0.9993, 0.0119], ["C", 0.1685, 0.1673, 0.0131], ["C", 0.3347, 0.5003, 0.0128], ["C", 0.5008, 0.8341, 0.0131], ["C", 0.4999, 0.3329, 0.0129], ["C", 0.6679, 0.6664, 0.0143], ["C", 0.834, 0.0011, 0.0152], ["C", 0.6695, 0.1689, 0.014], ["C", 0.8364, 0.5001, 0.0135], ["C", 0.0003, 0.8321, 0.0149], ["C", 0.001, 0.3326, 0.0131], ["Si", 0.1675, 0.6672, 0.0541], ["Si", 0.3338, 0.9996, 0.0541], ["Si", 0.1676, 0.1675, 0.0548], ["Si", 0.3333, 0.4999, 0.0545], ["Si", 0.4994, 0.8333, 0.0547], ["Si", 0.4995, 0.333, 0.0546], ["Si", 0.6667, 0.6664, 0.0553], ["Si", 0.8331, 0.0004, 0.0557], ["Si", 0.6673, 0.167, 0.055], ["Si", 0.834, 0.4996, 0.0551], ["Si", 0.0001, 0.8329, 0.0556], ["Si", 0.9999, 0.333, 0.0546], ["C", 0.1667, 0.5, 0.0687], ["C", 0.3333, 0.8333, 0.0687], ["C", 0.1667, 1.0, 0.0687], ["C", 0.3333, 0.3333, 0.0687], ["C", 0.5, 0.6667, 0.0687], ["C", 0.5, 0.1667, 0.0687], ["C", 0.6667, 0.5, 0.0687], ["C", 0.8333, 0.8333, 0.0687], ["C", 0.6667, 1.0, 0.0687], ["C", 0.8333, 0.3333, 0.0687], ["C", 0.0, 0.6667, 0.0687], ["C", 0.0, 0.1667, 0.0687], ["Si", 0.1667, 0.5, 0.1101], ["Si", 0.3333, 0.8333, 0.1101], ["Si", 0.1667, 1.0, 0.1101], ["Si", 0.3333, 0.3333, 0.1101], ["Si", 0.5, 0.6667, 0.1101], ["Si", 0.5, 0.1667, 0.1101], ["Si", 0.6667, 0.5, 0.1101], ["Si", 0.8333, 0.8333, 0.1101], ["Si", 0.6667, 1.0, 0.1101], ["Si", 0.8333, 0.3333, 0.1101], ["Si", 0.0, 0.6667, 0.1101], ["Si", 0.0, 0.1667, 0.1101], ["C", 0.1667, 0.6667, 0.1239], ["C", 0.3333, 0.0, 0.1239], ["C", 0.1667, 0.1667, 0.1239], ["C", 0.3333, 0.5, 0.1239], ["C", 0.5, 0.8333, 0.1239], ["C", 0.5, 0.3333, 0.1239], ["C", 0.6667, 0.6667, 0.1239], ["C", 0.8333, 0.0, 0.1239], ["C", 0.6667, 0.1667, 0.1239], ["C", 0.8333, 0.5, 0.1239], ["C", 0.0, 0.8333, 0.1239], ["C", 0.0, 0.3333, 0.1239], ["Si", 0.1667, 0.6667, 0.1652], ["Si", 0.3333, 0.0, 0.1652], ["Si", 0.1667, 0.1667, 0.1652], ["Si", 0.3333, 0.5, 0.1652], ["Si", 0.5, 0.8333, 0.1652], ["Si", 0.5, 0.3333, 0.1652], ["Si", 0.6667, 0.6667, 0.1652], ["Si", 0.8333, 0.0, 0.1652], ["Si", 0.6667, 0.1667, 0.1652], ["Si", 0.8333, 0.5, 0.1652], ["Si", 0.0, 0.8333, 0.1652], ["Si", 0.0, 0.3333, 0.1652], ["C", 1.0, 0.5, 0.1789], ["C", 0.1667, 0.8333, 0.1789], ["C", 0.0, 0.0, 0.1789], ["C", 0.1667, 0.3333, 0.1789], ["C", 0.3333, 0.6667, 0.1789], ["C", 0.3333, 0.1667, 0.1789], ["C", 0.5, 0.5, 0.1789], ["C", 0.6667, 0.8333, 0.1789], ["C", 0.5, 1.0, 0.1789], ["C", 0.6667, 0.3333, 0.1789], ["C", 0.8333, 0.6667, 0.1789], ["C", 0.8333, 0.1667, 0.1789], ["Si", 1.0, 0.5, 0.2203], ["Si", 0.1667, 0.8333, 0.2203], ["Si", 0.0, 0.0, 0.2203], ["Si", 0.1667, 0.3333, 0.2203], ["Si", 0.3333, 0.6667, 0.2203], ["Si", 0.3333, 0.1667, 0.2203], ["Si", 0.5, 0.5, 0.2203], ["Si", 0.6667, 0.8333, 0.2203], ["Si", 0.5, 1.0, 0.2203], ["Si", 0.6667, 0.3333, 0.2203], ["Si", 0.8333, 0.6667, 0.2203], ["Si", 0.8333, 0.1667, 0.2203], ["C", 0.1667, 0.6667, 0.2341], ["C", 0.3333, 0.0, 0.2341], ["C", 0.1667, 0.1667, 0.2341], ["C", 0.3333, 0.5, 0.2341], ["C", 0.5, 0.8333, 0.2341], ["C", 0.5, 0.3333, 0.2341], ["C", 0.6667, 0.6667, 0.2341], ["C", 0.8333, 0.0, 0.2341], ["C", 0.6667, 0.1667, 0.2341], ["C", 0.8333, 0.5, 0.2341], ["C", 0.0, 0.8333, 0.2341], ["C", 0.0, 0.3333, 0.2341], ["H", 0.1667, 0.6667, 0.2575], ["H", 0.3333, 0.0, 0.2575], ["H", 0.1667, 0.1667, 0.2575], ["H", 0.3333, 0.5, 0.2575], ["H", 0.5, 0.8333, 0.2575], ["H", 0.5, 0.3333, 0.2575], ["H", 0.6667, 0.6667, 0.2575], ["H", 0.8333, 0.0, 0.2575], ["H", 0.6667, 0.1667, 0.2575], ["H", 0.8333, 0.5, 0.2575], ["H", 0.0, 0.8333, 0.2575], ["H", 0.0, 0.3333, 0.2575], ["O", 0.1246, 0.3784, 0.8566], ["Sn", 0.0084, 0.8419, 0.6612], ["N", 0.6487, 0.3059, 0.639], ["B", 0.2664, 0.6776, 0.8194], ["N", 0.2455, 0.0887, 0.7905], ["O", 0.6846, 0.1114, 0.9166], ["O", 0.6212, 0.4446, 0.6863], ["O", 0.7397, 0.6548, 0.7475], ["O", 0.8141, 0.2268, 0.7606], ["O", 0.1619, 0.6158, 0.9022], ["N", 0.1855, 0.3397, 0.6386], ["O", 0.3151, 0.6735, 0.8467], ["O", 0.5091, 0.6278, 0.7035], ["O", 0.3304, 0.1626, 0.9624], ["Sn", 0.7113, 0.2914, 0.7944], ["O", 0.9237, 0.1554, 0.873], ["O", 0.4279, 0.9708, 0.8573], ["Sn", 0.4832, 0.9297, 0.7149], ["N", 0.6237, 0.8206, 0.6355], ["B", 0.6742, 0.2226, 0.9003], ["O", 0.2843, 0.9239, 0.9105], ["O", 0.6513, 0.074, 0.8041], ["O", 0.286, 0.3548, 0.8213], ["O", 0.013, 0.0083, 0.9132], ["O", 0.7752, 0.4249, 0.7316], ["Sn", 0.0284, 0.9646, 0.7844], ["Sn", 0.2949, 0.9878, 0.8233], ["O", 0.9041, 0.8037, 0.8139], ["N", 0.5725, 0.5851, 0.8483], ["Sn", 0.2597, 0.4267, 0.7262], ["O", 0.8402, 0.1774, 0.6361], ["O", 0.6745, 0.8406, 0.9661], ["B", 0.5003, 0.8467, 0.6452], ["O", 0.5124, 0.5101, 0.9636], ["O", 0.0262, 0.5496, 0.7496], ["O", 0.5075, 0.5014, 0.6368], ["Sn", 0.4185, 0.0839, 0.9358], ["O", 0.5414, 0.2227, 0.9053], ["O", 0.3176, 0.88, 0.739], ["Sn", 0.5588, 0.3154, 0.7242], ["O", 0.6695, 0.1799, 0.8662], ["O", 0.1806, 0.3285, 0.7671], ["O", 0.5157, 0.9878, 0.6318], ["O", 0.1812, 0.5583, 0.8024], ["O", 0.5375, 0.2614, 0.7684], ["O", 0.1526, 0.8267, 0.6361], ["Sn", 0.7945, 0.103, 0.8395], ["Sn", 0.9079, 0.3387, 0.7239], ["B", 0.0404, 0.2831, 0.8782], ["O", 0.8229, 0.8271, 0.6885], ["N", 0.8184, 0.6676, 0.6399], ["B", 0.9732, 0.8093, 0.8414], ["O", 0.498, 0.177, 0.8308], ["O", 0.8586, 0.1406, 0.701], ["O", 0.6704, 0.7988, 0.7866], ["O", 0.9884, 0.4949, 0.6366], ["O", 0.35, 0.6613, 0.9614], ["O", 0.3494, 0.6274, 0.748], ["Sn", 0.3405, 0.8026, 0.888], ["O", 0.9428, 0.6578, 0.9147], ["Sn", 0.6923, 0.7566, 0.8755], ["N", 0.5396, 0.0281, 0.9612], ["Sn", 0.0853, 0.3273, 0.8077], ["Sn", 0.8162, 0.4962, 0.6614], ["N", 0.1603, 0.3297, 0.9607], ["Sn", 0.6733, 0.1317, 0.6639], ["O", 0.7584, 0.4905, 0.8047], ["O", 0.1462, 0.8434, 0.9627], ["N", 0.1199, 0.8555, 0.846], ["O", 0.9186, 0.9898, 0.7503], ["O", 0.6717, 0.3411, 0.9643], ["N", 0.3863, 0.5554, 0.9029], ["Sn", 0.3567, 0.4982, 0.8566], ["Sn", 0.5538, 0.6814, 0.94], ["N", 0.8198, 0.1481, 0.9615], ["Sn", 0.9941, 0.1494, 0.94], ["B", 0.6824, 0.0952, 0.9469], ["Sn", 0.3644, 0.3097, 0.7822], ["O", 0.9878, 0.986, 0.6358], ["N", 0.9413, 0.0963, 0.8052], ["Sn", 0.2014, 0.4978, 0.9327], ["O", 0.8412, 0.3386, 0.6806], ["N", 0.1062, 0.4419, 0.703], ["Sn", 0.9479, 0.0215, 0.7072], ["O", 0.6201, 0.9036, 0.7412], ["O", 0.3048, 0.8058, 0.8035], ["Sn", 0.9103, 0.6473, 0.7351], ["O", 0.5051, 0.5271, 0.7836], ["O", 0.8895, 0.3168, 0.8199], ["N", 0.1123, 0.986, 0.6942], ["O", 0.4157, 0.3772, 0.7378], ["Sn", 0.7629, 0.0163, 0.7746], ["O", 0.8033, 0.3716, 0.9043], ["O", 0.3612, 0.7228, 0.6363], ["Sn", 0.5693, 0.6837, 0.748], ["Sn", 0.2141, 0.7062, 0.7637], ["Sn", 0.9843, 0.8389, 0.937], ["Sn", 0.043, 0.3589, 0.6611], ["Sn", 0.8326, 0.4874, 0.9412], ["O", 0.681, 0.9022, 0.8519], ["Sn", 0.6835, 0.6301, 0.809], ["O", 0.9515, 0.6559, 0.6913], ["O", 0.8409, 0.6639, 0.965], ["O", 0.8722, 0.7431, 0.8633], ["Sn", 0.6397, 0.6962, 0.6667], ["O", 0.0747, 0.314, 0.9073], ["O", 0.3713, 0.1962, 0.6925], ["B", 0.2227, 0.1325, 0.6974], ["O", 0.1681, 0.2168, 0.7089], ["O", 0.5854, 0.1497, 0.708], ["N", 0.4789, 0.7217, 0.9003], ["O", 0.7348, 0.7337, 0.9168], ["B", 0.5339, 0.1152, 0.8534], ["O", 0.3224, 0.1504, 0.6338], ["O", 0.0528, 0.8019, 0.7625], ["N", 0.5535, 0.909, 0.6765], ["Sn", 0.4674, 0.3135, 0.6556], ["O", 0.9851, 0.9866, 0.9674], ["O", 0.0044, 0.4984, 0.9623], ["Sn", 0.9627, 0.5708, 0.8746]]}, "definitions": "The barrier for holes is the channel's valence edge less the insulator's, and that for electrons is the insulator's conduction edge less the channel's. By our own rule, the glass's valence edge passes over one filled level for every 20 anions, which in oxides usually puts it 0.2 to 0.7 eV under the highest, and with nitrogen can put it further. Its conduction edge passes over up to as many empty levels that are spread over fewer than ten atoms.", "notes_on_the_results": {"known_limit": "Against 12 measured cases on GaN and SiC, ten of this method's conduction edges were within about 0.8 eV, as often high as low. MgO's was about 3 eV too low, and that of an oxide of Al and Ti 1.5 eV too high. So a change in the barrier for electrons between insulators was no better than predicting none. "}, "run_times": ["r²SCAN and HSE06 on the channel's crystal (8 atoms): 8 s on 16 vCPUs (Intel Xeon).", "melt, quench and vibrations of the glass with PET-MAD, 6 runs (109 atoms): 1,621 to 2,051 s each on 4 vCPUs (Intel Xeon).", "r²SCAN relaxation of the glass in the DFT code, 6 runs (109 atoms): 328 to 994 s each on 16 vCPUs (AMD EPYC).", "levels of the glass in the DFT code, once with HSE06 and twice with dielectric-dependent PBE0, 5 runs (109 atoms): 245 to 490 s each on 16 vCPUs (AMD EPYC, Intel Xeon).", "melt and quench of the insulator on the channel with PET-MAD, 10 runs (288 atoms): 705 to 3,548 s each on 16 vCPUs (AMD EPYC, Intel Xeon).", "r²SCAN relaxation of the stack in the DFT code, 10 runs (384 atoms): 302 to 660 s each on 16 vCPUs (AMD EPYC, Intel Xeon)."]}